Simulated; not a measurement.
{"material": "amorphous SiO₂/largely crystalline HfO₂ with an oxide layer of 75% Al and 25% Ag", "family": "dipole layers between amorphous silica and largely crystalline hafnia", "design": {"dopant": "Al", "codopant": "Ag", "share": 25}, "added_cations_1e14_per_cm2": {"Ag": 1.81, "Al": 5.44}, "method": "Learned potentials made this structure. NEP89 quenched the two films, and PET-MAD relaxed them, and then, with every mass set to 25 u, melted the middle of the stack at 5000 K, held it at 3200 K for 4.5 ps, cooled it to 1400 K in 9 ps and then to 100 K, and relaxed it. r²SCAN at 500 eV (PAW, Γ point, dipole correction) then relaxed it for up to 12 steps, towards 0.12 eV/Å. Atoms tagged 0 stayed where the potentials put them, and those tagged 2 moved as one body. The undoped stacks' and crystalline oxides' values were calculated beforehand in the DFT code, with the same PAW files. A threshold shift is the vacuum step of a blank, which is the same stack with a layer of HfO₂, less this stack's.", "check_against_measurements": "This method missed its check: for six elements, differences between mean shifts were 0.32 V off, where 0.25 was allowed and predicting no change gives 0.44. That supports a large change's direction, and not its size. The other quantities are unchecked. No measured shift was compared for Ag. Measured with Al alone, in other stacks: +40 mV for each 10¹⁴/cm² (Suarez-Segovia et al., IEEE Electron Device Letters), and +0.12 V for 0.56 nm of its oxide (Zheng et al., IEEE Transactions on Electron Devices, 2022).", "limits": "There is no silicon channel, gate metal or fixed charge, and the layer was put at the interface by hand. The potentials have no explicit long-range electrostatics. PET-MAD's energies favour large dipoles more than r²SCAN's do, so it probably exaggerates differences between layers. The slab's free faces can set its gap. The melt's height is fixed by an assumed volume for each oxide, which the added thickness mostly repeats.", "note": "This is one small glass. Its step scatters from glass to glass by 0.6 to 1.2 V, depending on the layer, so only the mean of many is a prediction. A state's shares are as the DFT code divides it among the atoms, and another division would give other shares.", "zero_of_the_shifts": "The blank only adds HfO₂ to HfO₂, which should shift nothing, yet its vacuum step lies 0.26 ± 0.05 V from that of the stack with no layer, for an unknown cause. So the zero of these shifts is unsure by about that much, and those from the blank were mostly more negative than the measured ones.", "threshold_shift_of_all_cells_V": {"mean": -0.353, "standard_error": 0.078, "cells": 125, "mean_from_the_stack_with_no_layer": -0.095}, "r2SCAN": {"vacuum_step_hafnia_less_silica_eV": -1.775, "slab_gap_eV": 3.301, "highest_filled_state_shares": {"O": 0.47, "Si": 0.0, "Hf": 0.03, "Al": 0.0, "Ag": 0.49}, "lowest_empty_state_shares": {"O": 0.42, "Si": 0.02, "Hf": 0.42, "Al": 0.03, "Ag": 0.11}, "threshold_shift_V": 0.157, "largest_force_left_eV_per_angstrom": 0.083, "dopants": {"Ag": {"effective_coordination_number": 4.18, "oxygen_bond_angstrom": 2.393, "share_of_its_oxygens_on_Si": 0.4, "share_of_its_oxygens_on_Hf": 0.7}, "Al": {"effective_coordination_number": 3.85, "oxygen_bond_angstrom": 1.764, "share_of_its_oxygens_on_Si": 0.58, "share_of_its_oxygens_on_Hf": 0.42}}, "Si_O_Si_bridges": 41, "oxygens_on_one_Si": 14, "O_O_bonds": 0}, "structure_from_the_learned_potentials": {"cell_angstrom": [10.5, 10.5, 29.0], "elements": "O O O O O O Si Si O Si Si O Si Si O O O Si O O O O O Si O Si O O O O O O Si O O Si Si Si O Si O O O O Si O O O Si O O Si Si Si O Si O O O Si O Si O O O Si O O O Si O O O Hf O Hf O O Hf O O O O O Hf Hf O O O O O O Hf O Hf O O O O Hf O O O O O O Hf Hf Hf Hf O O Hf O O O Hf Hf O O O Hf O O O Hf Hf Hf O Hf O O O Hf Hf O O Hf O O O O O Hf O O Al O Ag O O O Al O O Al O Al Ag O Al Al", "tags": "010010110101110000001111100001100101110110010101000011100010001111111111211221122212122212112112111122211112121122222122212122222121121112112111111111111111111111", "positions_angstrom": [[6.141, 8.973, 7.63], [10.348, 3.486, 12.291], [9.391, 1.949, 9.39], [10.166, 5.298, 6.584], [3.036, 6.989, 12.264], [6.963, 2.756, 8.742], [8.338, 3.2, 9.517], [0.648, 9.078, 14.171], [1.742, 6.793, 5.812], [4.723, 9.021, 10.77], [8.683, 5.002, 7.19], [8.49, 0.378, 11.434], [8.772, 3.798, 12.459], [3.436, 9.951, 13.293], [5.403, 3.307, 6.785], [3.148, 7.397, 7.989], [1.824, 9.548, 8.313], [3.17, 6.574, 6.584], [3.683, 3.306, 8.762], [4.172, 9.455, 9.379], [6.042, 9.797, 11.189], [9.514, 1.195, 15.444], [1.138, 7.968, 10.353], [3.551, 3.447, 10.403], [4.955, 7.414, 10.628], [0.199, 6.823, 6.334], [8.494, 9.266, 6.906], [4.538, 7.1, 5.856], [6.724, 8.22, 5.335], [4.184, 2.217, 11.252], [8.305, 3.105, 13.802], [7.877, 6.436, 6.969], [0.592, 8.653, 8.9], [2.008, 3.544, 10.835], [10.077, 9.801, 9.383], [9.005, 0.41, 9.886], [1.492, 7.19, 11.785], [7.03, 0.155, 12.161], [7.638, 0.006, 9.144], [7.431, 6.467, 12.091], [6.038, 7.597, 15.893], [3.407, 5.007, 6.836], [8.854, 4.558, 8.763], [0.821, 5.744, 11.562], [5.357, 8.448, 6.273], [8.456, 5.382, 12.721], [4.016, 9.436, 6.615], [3.517, 9.512, 11.761], [8.147, 7.855, 6.124], [7.968, 3.675, 6.505], [6.979, 1.038, 6.797], [7.304, 10.127, 7.618], [4.868, 2.099, 12.737], [5.319, 5.881, 10.196], [8.157, 7.861, 11.944], [4.506, 4.257, 7.751], [0.11, 7.644, 7.736], [5.345, 5.358, 8.665], [6.167, 6.587, 13.262], [3.329, 9.028, 8.063], [9.567, 7.525, 5.356], [6.842, 2.643, 7.132], [8.036, 3.402, 11.077], [8.945, 0.282, 17.772], [6.372, 1.596, 12.462], [8.275, 0.929, 16.402], [4.307, 4.828, 10.894], [9.832, 9.722, 13.607], [6.828, 5.802, 10.752], [1.241, 4.269, 12.075], [0.843, 7.735, 13.221], [1.98, 9.996, 13.94], [10.348, 3.555, 23.663], [3.14, 9.284, 18.381], [6.744, 7.547, 19.398], [10.346, 10.246, 22.138], [5.097, 9.128, 21.851], [8.559, 4.901, 18.159], [5.163, 6.419, 19.61], [5.096, 6.406, 21.652], [5.097, 3.876, 21.842], [6.845, 3.556, 23.661], [10.091, 2.593, 19.422], [8.596, 9.131, 21.845], [5.179, 1.355, 19.329], [6.846, 4.994, 22.132], [10.349, 6.362, 23.603], [10.344, 1.112, 23.615], [4.85, 5.57, 17.745], [1.596, 9.126, 21.846], [1.376, 8.133, 18.548], [3.369, 5.136, 19.976], [1.596, 7.654, 23.235], [3.372, 10.429, 20.006], [3.282, 3.827, 18.015], [8.597, 3.881, 21.849], [3.841, 8.207, 16.752], [10.421, 5.517, 19.911], [6.815, 5.052, 15.932], [5.32, 9.463, 15.848], [5.104, 1.155, 21.654], [8.596, 6.408, 21.649], [3.344, 8.802, 23.665], [6.812, 0.074, 20.028], [4.749, 10.465, 17.657], [10.169, 4.054, 16.077], [6.766, 3.98, 17.617], [1.596, 2.407, 23.24], [8.454, 6.399, 19.492], [5.096, 7.655, 23.238], [1.685, 5.346, 17.945], [7.073, 2.432, 19.17], [10.349, 4.992, 22.132], [3.347, 6.359, 23.607], [1.601, 6.403, 21.649], [10.345, 8.803, 23.662], [3.346, 10.24, 22.137], [10.474, 9.229, 17.637], [6.846, 6.362, 23.606], [6.847, 8.804, 23.664], [8.598, 1.16, 21.654], [1.494, 1.404, 19.482], [1.598, 3.874, 21.845], [3.248, 3.814, 16.098], [3.348, 3.553, 23.662], [3.348, 4.992, 22.132], [8.596, 7.658, 23.234], [5.098, 2.408, 23.236], [3.349, 1.111, 23.606], [8.591, 1.217, 19.63], [1.593, 1.154, 21.657], [3.59, 7.691, 19.57], [6.73, 5.089, 19.955], [6.847, 10.246, 22.139], [0.021, 4.145, 18.046], [1.594, 0.065, 17.938], [3.378, 2.355, 19.582], [8.597, 2.408, 23.241], [0.491, 8.762, 15.783], [5.096, 2.846, 17.847], [6.851, 1.113, 23.614], [1.531, 2.783, 17.977], [4.344, 8.784, 14.076], [1.806, 6.481, 19.57], [7.015, 10.47, 16.128], [4.177, 0.846, 13.619], [3.463, 4.264, 14.469], [10.36, 0.004, 19.998], [10.3, 5.985, 14.884], [2.056, 4.322, 13.45], [7.814, 2.52, 16.57], [7.103, 9.813, 13.54], [8.468, 8.694, 13.475], [4.006, 6.014, 14.778], [4.716, 3.42, 13.595], [9.152, 2.916, 15.261], [9.255, 7.83, 18.359], [4.566, 6.614, 16.342], [7.101, 9.18, 18.106], [8.48, 7.412, 14.688], [7.08, 6.456, 14.956], [4.354, 7.04, 13.377]]}, "structure_after_r2SCAN": {"cell_angstrom": [10.5, 10.5, 29.0], "elements": "O O O O O O Si Si O Si Si O Si Si O O O Si O O O O O Si O Si O O O O O O Si O O Si Si Si O Si O O O O Si O O O Si O O Si Si Si O Si O O O Si O Si O O O Si O O O Si O O O Hf O Hf O O Hf O O O O O Hf Hf O O O O O O Hf O Hf O O O O Hf O O O O O O Hf Hf Hf Hf O O Hf O O O Hf Hf O O O Hf O O O Hf Hf Hf O Hf O O O Hf Hf O O Hf O O O O O Hf O O Al O Ag O O O Al O O Al O Al Ag O Al Al", "tags": "010010110101110000001111100001100101110110010101000011100010001111111111211221122212122212112112111122211112121122222122212122222121121112112111111111111111111111", "positions_angstrom": [[6.141, 8.973, 7.63], [10.338, 3.42, 12.215], [9.391, 1.949, 9.39], [10.166, 5.298, 6.584], [3.053, 6.893, 12.192], [6.963, 2.756, 8.742], [8.337, 3.194, 9.503], [0.683, 8.931, 14.149], [1.742, 6.793, 5.812], [4.728, 8.97, 10.751], [8.683, 5.002, 7.19], [8.51, 0.334, 11.428], [8.767, 3.715, 12.423], [3.454, 9.841, 13.273], [5.403, 3.307, 6.785], [3.148, 7.397, 7.989], [1.824, 9.548, 8.313], [3.17, 6.574, 6.584], [3.683, 3.306, 8.762], [4.172, 9.455, 9.379], [6.056, 9.712, 11.191], [9.552, 1.005, 15.305], [1.142, 7.935, 10.332], [3.585, 3.381, 10.399], [4.961, 7.365, 10.61], [0.199, 6.823, 6.334], [8.494, 9.266, 6.906], [4.538, 7.1, 5.856], [6.724, 8.22, 5.335], [4.222, 2.116, 11.197], [8.318, 2.981, 13.747], [7.877, 6.436, 6.969], [0.592, 8.653, 8.9], [2.044, 3.454, 10.833], [10.077, 9.801, 9.383], [9.01, 0.407, 9.88], [1.51, 7.107, 11.729], [7.058, 0.069, 12.147], [7.638, 0.006, 9.144], [7.458, 6.386, 12.05], [6.065, 7.414, 15.795], [3.407, 5.007, 6.836], [8.854, 4.558, 8.763], [0.836, 5.667, 11.467], [5.357, 8.448, 6.273], [8.448, 5.291, 12.724], [4.016, 9.436, 6.615], [3.507, 9.439, 11.735], [8.147, 7.855, 6.124], [7.968, 3.675, 6.505], [6.979, 1.038, 6.797], [7.304, 10.127, 7.618], [4.879, 1.988, 12.694], [5.331, 5.832, 10.197], [8.209, 7.765, 11.905], [4.506, 4.257, 7.751], [0.11, 7.644, 7.736], [5.345, 5.358, 8.665], [6.189, 6.496, 13.204], [3.329, 9.028, 8.063], [9.567, 7.525, 5.356], [6.842, 2.643, 7.132], [7.996, 3.36, 11.058], [9.026, 0.076, 17.647], [6.39, 1.501, 12.459], [8.339, 0.719, 16.287], [4.351, 4.753, 10.907], [9.894, 9.59, 13.536], [6.852, 5.751, 10.708], [1.235, 4.2, 12.022], [0.885, 7.602, 13.19], [2.026, 9.85, 13.979], [10.404, 3.273, 23.545], [3.195, 9.039, 18.304], [6.801, 7.274, 19.29], [10.403, 9.964, 22.02], [5.153, 8.845, 21.732], [8.625, 4.647, 18.055], [5.214, 6.161, 19.493], [5.152, 6.123, 21.533], [5.154, 3.594, 21.723], [6.901, 3.274, 23.542], [10.155, 2.331, 19.321], [8.653, 8.849, 21.727], [5.243, 1.119, 19.216], [6.903, 4.712, 22.013], [10.405, 6.08, 23.485], [10.401, 0.83, 23.496], [4.874, 5.356, 17.621], [1.652, 8.844, 21.728], [1.441, 7.9, 18.483], [3.428, 4.877, 19.859], [1.652, 7.371, 23.117], [3.424, 10.181, 19.916], [3.341, 3.59, 17.894], [8.654, 3.599, 21.731], [3.876, 8.012, 16.659], [10.482, 5.245, 19.803], [6.901, 4.887, 15.851], [5.36, 9.284, 15.777], [5.161, 0.873, 21.536], [8.653, 6.126, 21.53], [3.4, 8.52, 23.547], [6.874, -0.185, 19.908], [4.794, 10.264, 17.58], [10.235, 3.84, 15.984], [6.825, 3.765, 17.503], [1.653, 2.125, 23.121], [8.514, 6.129, 19.389], [5.152, 7.373, 23.12], [1.733, 5.112, 17.836], [7.139, 2.18, 19.056], [10.405, 4.71, 22.014], [3.404, 6.077, 23.489], [1.657, 6.121, 21.531], [10.401, 8.521, 23.544], [3.403, 9.958, 22.019], [10.528, 9.014, 17.626], [6.902, 6.08, 23.488], [6.903, 8.522, 23.545], [8.654, 0.878, 21.536], [1.561, 1.161, 19.369], [1.655, 3.592, 21.727], [3.282, 3.61, 15.988], [3.404, 3.271, 23.544], [3.404, 4.71, 22.014], [8.652, 7.376, 23.115], [5.154, 2.126, 23.118], [3.406, 0.829, 23.488], [8.644, 0.972, 19.513], [1.649, 0.872, 21.538], [3.654, 7.436, 19.473], [6.777, 4.818, 19.829], [6.903, 9.964, 22.02], [0.087, 3.897, 17.946], [1.673, -0.166, 17.837], [3.439, 2.103, 19.464], [8.653, 2.126, 23.122], [0.494, 8.582, 15.746], [5.164, 2.635, 17.755], [6.907, 0.831, 23.496], [1.593, 2.543, 17.873], [4.386, 8.657, 14.004], [1.867, 6.228, 19.461], [7.067, 10.261, 16.063], [4.191, 0.74, 13.583], [3.448, 4.147, 14.385], [10.414, -0.285, 19.861], [10.325, 5.83, 14.83], [2.015, 4.26, 13.416], [7.875, 2.306, 16.472], [7.161, 9.711, 13.512], [8.514, 8.582, 13.436], [4.021, 5.874, 14.688], [4.71, 3.322, 13.525], [9.204, 2.723, 15.162], [9.312, 7.595, 18.313], [4.604, 6.435, 16.248], [7.145, 8.908, 17.982], [8.513, 7.294, 14.643], [7.135, 6.296, 14.873], [4.372, 6.922, 13.302]]}, "run_times": ["melt and quench of 2 cells with the learned potential PET-MAD, 64 runs (162 atoms): 2,179 to 6,500 s each on 4 vCPUs (AMD EPYC, Intel Xeon).", "r²SCAN relaxation, 127 runs (162 atoms): 92 to 948 s each on 16 vCPUs (AMD EPYC, Intel Xeon).", "HSE06 single point, 4 runs (162 atoms): 328 to 1,134 s each on 16 vCPUs (AMD EPYC, Intel Xeon)."]}